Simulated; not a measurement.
{"formula": "Pb3MnBr8", "space_group": "C222", "property": "magnetic ground state among collinear orders", "method": {"name": "r²SCAN+U+rVV10 (U = 1.7 eV on Mn)", "program": "dft", "known_error": "On oxides and halides with a U in our tests, it told rightly whether a magnet has a net moment or is an antiferromagnet in 158 of 184, missed measured ordered moments by 0.3 μB on average, and gave an order to 10 of 11 that really have none. Its competing phases and elements may have used any of our builds. Put on one zero, their energies agreed within 0.13 meV per atom in nine of ten, but about one magnetic run in fifty ended in another state."}, "notes": ["The moments are spins alone, and a site's is that within a sphere whose radius is about 0.4 of its atom's shortest bond.", "The values with spin–orbit coupling rest on a further run, with no atom moved and the spins started along c. All the others leave it out.", "In our tests on five chlorides and bromides, the gap in r²SCAN with a U was up to 1.5 eV too narrow.", "With spin–orbit coupling a gap in r²SCAN+U+rVV10 is usually too narrow, so it needn't be nearer the real one than the gap without."], "caution": "Some of these results are doubtful; see the notes after them.", "structure": {"cell": {"a": 8.373, "b": 11.845, "c": 8.491}, "sites": [["Pb", "2a", 0, 0, 0], ["Pb", "4k", 0.25, 0.25, 0.746], ["Mn", "2d", 0, 0, 0.5], ["Br", "4g", 0, 0.2565, 0], ["Br", "4h", 0, 0.2276, 0.5], ["Br", "8l", 0.2335, -0.004, 0.7253]], "relaxed_in": "r²SCAN+U+rVV10 (U = 1.7 eV on Mn)", "starting_structure": "a calculated one from the Alexandria database"}, "values": {"magnetic_order": "ferromagnetic", "kind_of_order_is_decided_in_this_method": false, "net_moment_μB_per_formula_unit": 5.0, "magnetisation_T": 0.14, "site_moments_μB": {"Mn": 4.57}, "with_spin_orbit": {"sizes_of_spin_moments_μB": {"Mn": 4.57}, "net_spin_moment_μB_per_formula_unit": 5.0}, "without_it_on_the_same_k_points": {"sizes_of_spin_moments_μB": {"Mn": 4.57}, "net_spin_moment_μB_per_formula_unit": 5.0}, "list_of_orders": [{"order": "spins opposed in half of the Mn–Mn pairs at 7.25 Å and all at 8.49 Å", "energy_meV_per_magnetic_atom": -0.2}, {"order": "spins opposed in all of the Mn–Mn pairs at 7.25 Å and all at 8.49 Å", "energy_meV_per_magnetic_atom": -0.2}, {"order": "spins opposed in none of the Mn–Mn pairs at 7.25 Å and all at 8.49 Å", "energy_meV_per_magnetic_atom": -0.1}, {"order": "spins opposed in half of the Mn–Mn pairs at 7.25 Å and none at 8.49 Å", "energy_meV_per_magnetic_atom": -0.1}, {"order": "parallel spins", "energy_meV_per_magnetic_atom": 0}]}, "ground_state": {"method": "r²SCAN+U+rVV10", "program": "dft", "energy_above_hull_meV_per_atom": 60}, "notes_on_the_results": {"notes": ["By their coarse meshes of k-points, the list's energies can be several meV off.", "The magnetic order is undecided, since the lowest states are too close to rank with confidence. One of them has opposed spins and no net moment, and the values are for another. The spins lie 7.3 Å or more apart and hardly couple, so they would be paramagnetic at all but the lowest temperatures.", "No state is clearly lower than this one, of those found from six collinear starts. The list's distances and energies, per Mn, are from rougher runs with fewer k-points, on the structure relaxed from parallel spins. With the full k-points, and relaxed only where that promised a gain, the best other state lies 0.2 meV per Mn lower. That is so slight that parallel spins are shown by convention. The list leaves out further states, from 0.0 up."]}}